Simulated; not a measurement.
{"material": "amorphous Be₀.₇Ga₀.₃O₁.₁₅ on GaN", "family": "amorphous insulators on GaN and silicon carbide", "design": {"channel": "GaN", "host": "Be", "guest": "Ga", "share": 0.3, "nitrogen": 0}, "what": "one cell of amorphous Be₀.₇Ga₀.₃O₁.₁₅", "formula": "Be46Ga20O76", "method": "Quenched from the melt with the learned potential PET-MAD, which also gave the vibrations, and relaxed with its cell in r²SCAN (our DFT code). The gap with vibrations is from one snapshot, so its difference from the gap at rest is noisy. A gap is at Γ. It passes over one filled level for every 20 anions, and up to as many empty ones that are spread over fewer than ten atoms. The optical permittivity is from r²SCAN in VASP.", "check_against_measurements": {"summary": "Barriers for holes were compared with 18 photoemission values from three groups, mostly of simple oxides on GaN. A change of insulator within one group's values was 0.63 eV off, against 1.03 eV for predicting no change, but among the metal oxides alone it was hardly better than predicting no change. Barriers for electrons failed the same check (1.6 eV off, no better than no change), and oxynitrides, the interface's own dipole and the other properties are unchecked.", "properties": {"barrier for holes": {"bar": "missed, with an error in a change of 0.63 eV, where 0.5 was allowed and predicting no change gives 1.03", "least_change_taken_as_resolved": "0.65 eV"}}, "failed": {"barrier for electrons": "an error in a change of 1.63 eV, against a bar of 0.50 and 1.60 for predicting no change"}}, "known_limit": "Against 12 measured cases on GaN and SiC, ten of this method's conduction edges were within about 0.8 eV, as often high as low. MgO's was about 3 eV too low, and that of an oxide of Al and Ti 1.5 eV too high. So a change in the barrier for electrons between insulators was no better than predicting none.", "caveats": ["By our own rule, a cell is partly crystallised if its cations' strongest Bragg peak is over half a perfect crystal's. Glassy ones have 0.15 to 0.4 of it, and some lie between.", "The hybrid's gaps of these glasses can miss those of real films by about 2 eV either way. Silica's is 9.9 eV against a measured 8.9 (Afanas'ev and Stesmans, 2000), and MgO's barriers on GaN are 2.3 eV for holes and 0.1 for electrons, against a measured 1.2 and 2.8 (Supardan and colleagues, 2019)."], "quench_ps": 15.0, "partly_crystallised": false, "density_g_cm3": 3.356, "optical_permittivity_zz": 2.833, "gap_ev": {"r2scan": 3.876, "hse06": 5.054, "dielectric_dependent_pbe0": 6.849, "dielectric_dependent_pbe0_with_vibrations": 6.237}, "cations": {"Be": {"anions_around": 3.5, "median_bond_angstrom": 1.589}, "Ga": {"anions_around": 4.3, "median_bond_angstrom": 1.86}}, "largest_force_left_ev_angstrom": 0.019, "structure_from_learned_potential": {"lattice_angstrom": [[11.436, 0.0, 0.0], [0.0, 11.436, 0.0], [0.0, 0.0, 11.436]], "sites_fractional": [["O", 0.5656, 0.8689, 0.1545], ["O", 0.2429, 0.0991, 0.3809], ["O", 0.9168, 0.847, 0.5493], ["Be", 0.3486, 0.663, 0.1191], ["O", 0.4329, 0.9732, 0.884], ["O", 0.5348, 0.8125, 0.751], ["Ga", 0.226, 0.7349, 0.4542], ["Ga", 0.1392, 0.5438, 0.732], ["O", 0.5685, 0.3026, 0.0922], ["O", 0.2112, 0.1806, 0.173], ["O", 0.9436, 0.2877, 0.1723], ["O", 0.9075, 0.5912, 0.5794], ["Ga", 0.6968, 0.8118, 0.0834], ["Be", 0.7369, 0.0671, 0.3997], ["Be", 0.1244, 0.694, 0.1475], ["O", 0.7698, 0.948, 0.13], ["Ga", 0.7871, 0.5418, 0.9026], ["Be", 0.194, 0.4857, 0.0768], ["O", 0.2231, 0.6135, 0.1068], ["O", 0.3281, 0.9806, 0.1721], ["Ga", 0.8894, 0.7273, 0.6776], ["Be", 0.2823, 0.8462, 0.2456], ["Be", 0.9026, 0.1607, 0.9067], ["Ga", 0.8987, 0.9608, 0.2244], ["Be", 0.2816, 0.1881, 0.6684], ["Be", 0.4468, 0.8178, 0.1393], ["Be", 0.6124, 0.3705, 0.2023], ["O", 0.0037, 0.0726, 0.8859], ["Be", 0.4887, 0.1969, 0.1366], ["O", 0.3885, 0.2045, 0.0298], ["Be", 0.3006, 0.1108, 0.2569], ["Be", 0.819, 0.5332, 0.4915], ["O", 0.0728, 0.6933, 0.6911], ["O", 0.3755, 0.7729, 0.0315], ["O", 0.0041, 0.6273, 0.1658], ["O", 0.3803, 0.968, 0.6681], ["Be", 0.5783, 0.9454, 0.4912], ["O", 0.7142, 0.954, 0.4784], ["Be", 0.2547, 0.2581, 0.0572], ["Ga", 0.4204, 0.3104, 0.3579], ["O", 0.6355, 0.0598, 0.2999], ["O", 0.8556, 0.087, 0.3153], ["O", 0.7507, 0.4161, 0.4991], ["Be", 0.1967, 0.978, 0.4093], ["Be", 0.6752, 0.5816, 0.3211], ["O", 0.7983, 0.6034, 0.3714], ["O", 0.1613, 0.8233, 0.1712], ["O", 0.5615, 0.4601, 0.7062], ["O", 0.2757, 0.3384, 0.4153], ["O", 0.3799, 0.7436, 0.237], ["O", 0.2207, 0.0214, 0.9647], ["O", 0.8499, 0.6686, 0.8336], ["Ga", 0.1667, 0.9726, 0.1061], ["O", 0.9363, 0.2939, 0.9189], ["Be", 0.6304, 0.9975, 0.1763], ["Be", 0.6722, 0.3959, 0.7352], ["O", 0.4514, 0.5644, 0.1051], ["O", 0.4992, 0.0561, 0.4802], ["Be", 0.0767, 0.3519, 0.9341], ["Be", 0.0006, 0.8218, 0.4276], ["Be", 0.5169, 0.5402, 0.9763], ["O", 0.7723, 0.1961, 0.4773], ["Be", 0.9933, 0.9592, 0.5503], ["Be", 0.6455, 0.1991, 0.0238], ["Be", 0.5733, 0.7457, 0.8577], ["Ga", 0.0618, 0.1934, 0.2297], ["Ga", 0.4988, 0.3329, 0.6163], ["O", 0.9905, 0.0765, 0.6121], ["O", 0.4687, 0.4143, 0.2481], ["O", 0.0535, 0.2247, 0.3914], ["Be", 0.3925, 0.8538, 0.595], ["O", 0.879, 0.875, 0.7881], ["Be", 0.4933, 0.2971, 0.9612], ["O", 0.4141, 0.1999, 0.6565], ["O", 0.5426, 0.3175, 0.4618], ["O", 0.5941, 0.2228, 0.8974], ["Be", 0.7302, 0.5509, 0.1018], ["Be", 0.0393, 0.616, 0.5469], ["O", 0.7877, 0.4335, 0.7882], ["Be", 0.5975, 0.7895, 0.6335], ["Be", 0.469, 0.0759, 0.6159], ["O", 0.5627, 0.0849, 0.087], ["O", 0.6912, 0.2996, 0.2872], ["O", 0.6814, 0.7964, 0.9249], ["O", 0.0755, 0.4557, 0.0259], ["O", 0.7784, 0.2133, 0.0579], ["O", 0.0687, 0.4215, 0.8002], ["O", 0.7283, 0.7642, 0.6213], ["Ga", 0.9279, 0.3583, 0.7636], ["Be", 0.8001, 0.794, 0.8574], ["O", 0.4345, 0.1721, 0.2702], ["Be", 0.6839, 0.3209, 0.4209], ["O", 0.234, 0.8191, 0.8173], ["O", 0.5138, 0.8316, 0.5334], ["Be", 0.1887, 0.766, 0.7005], ["Be", 0.5025, 0.9467, 0.7643], ["O", 0.6613, 0.5011, 0.2068], ["O", 0.2, 0.1047, 0.7593], ["Be", 0.8762, 0.3209, 0.0459], ["Ga", 0.8839, 0.6813, 0.2586], ["Ga", 0.9382, 0.1911, 0.4986], ["Ga", 0.2857, 0.9735, 0.8108], ["Be", 0.9058, 0.0037, 0.8138], ["O", 0.9076, 0.2969, 0.6219], ["O", 0.3242, 0.6089, 0.419], ["Be", 0.4263, 0.6689, 0.3464], ["Be", 0.7799, 0.8601, 0.5416], ["O", 0.7705, 0.6831, 0.1409], ["O", 0.0759, 0.9391, 0.4504], ["Be", 0.1896, 0.216, 0.4439], ["Be", 0.9776, 0.5201, 0.0842], ["Be", 0.1095, 0.125, 0.6546], ["O", 0.3594, 0.4328, 0.6368], ["O", 0.581, 0.0377, 0.6993], ["O", 0.9231, 0.8273, 0.3096], ["O", 0.1821, 0.2087, 0.5816], ["Ga", 0.4066, 0.0418, 0.0241], ["O", 0.0316, 0.0361, 0.1693], ["Be", 0.7741, 0.3, 0.5776], ["O", 0.1611, 0.2477, 0.953], ["Ga", 0.4202, 0.4982, 0.781], ["O", 0.5483, 0.6223, 0.3331], ["Be", 0.5202, 0.0951, 0.3557], ["O", 0.138, 0.5187, 0.5702], ["O", 0.6699, 0.276, 0.6711], ["O", 0.2781, 0.7748, 0.6011], ["O", 0.2707, 0.869, 0.3783], ["O", 0.0704, 0.7012, 0.4416], ["Ga", 0.2758, 0.474, 0.5047], ["O", 0.2758, 0.5818, 0.812], ["O", 0.2807, 0.3896, 0.101], ["Be", 0.5279, 0.5421, 0.2228], ["O", 0.8504, 0.4764, 0.0485], ["Be", 0.1344, 0.1232, 0.9011], ["Ga", 0.3364, 0.7172, 0.8887], ["O", 0.809, 0.105, 0.8238], ["O", 0.4548, 0.4229, 0.9213], ["Be", 0.395, 0.4397, 0.1339], ["Ga", 0.8037, 0.2104, 0.2199], ["O", 0.6536, 0.5518, 0.9865], ["O", 0.4837, 0.64, 0.8738], ["Ga", 0.6638, 0.1472, 0.7751]]}, "structure_after_r2scan": {"lattice_angstrom": [[11.372, -0.211, -0.028], [-0.211, 11.475, 0.096], [-0.028, 0.096, 11.476]], "sites_fractional": [["O", 0.5709, 0.8678, 0.1509], ["O", 0.2425, 0.0998, 0.382], ["O", 0.9127, 0.842, 0.5491], ["Be", 0.3493, 0.6624, 0.1126], ["O", 0.4294, 0.9816, 0.8841], ["O", 0.528, 0.8176, 0.7587], ["Ga", 0.225, 0.7338, 0.4514], ["Ga", 0.1428, 0.5413, 0.7302], ["O", 0.5699, 0.3045, 0.0923], ["O", 0.2129, 0.1874, 0.177], ["O", 0.9446, 0.2866, 0.1748], ["O", 0.9037, 0.5893, 0.5812], ["Ga", 0.7041, 0.8154, 0.0828], ["Be", 0.7376, 0.066, 0.4024], ["Be", 0.1262, 0.6899, 0.1462], ["O", 0.7729, 0.954, 0.1315], ["Ga", 0.7898, 0.5385, 0.9036], ["Be", 0.1931, 0.4851, 0.0738], ["O", 0.2227, 0.6126, 0.1025], ["O", 0.3226, 0.9853, 0.1724], ["Ga", 0.8847, 0.7225, 0.6765], ["Be", 0.2842, 0.8486, 0.2409], ["Be", 0.9026, 0.1587, 0.9057], ["Ga", 0.8985, 0.9627, 0.2307], ["Be", 0.282, 0.1866, 0.667], ["Be", 0.4537, 0.8116, 0.1325], ["Be", 0.6143, 0.3718, 0.2017], ["O", 0.0018, 0.0742, 0.8845], ["Be", 0.4875, 0.1981, 0.1379], ["O", 0.3871, 0.2062, 0.031], ["Be", 0.2987, 0.1131, 0.2574], ["Be", 0.818, 0.5325, 0.4905], ["O", 0.0732, 0.6874, 0.6901], ["O", 0.3829, 0.7711, 0.0237], ["O", 0.0063, 0.6207, 0.1702], ["O", 0.3767, 0.9695, 0.6684], ["Be", 0.5771, 0.947, 0.4951], ["O", 0.7133, 0.9521, 0.4805], ["Be", 0.2542, 0.2595, 0.0573], ["Ga", 0.4179, 0.31, 0.357], ["O", 0.6365, 0.0603, 0.2994], ["O", 0.8577, 0.0866, 0.3205], ["O", 0.7532, 0.4128, 0.4988], ["Be", 0.1997, 0.9757, 0.4108], ["Be", 0.6746, 0.5857, 0.3188], ["O", 0.7976, 0.6051, 0.3721], ["O", 0.1613, 0.8195, 0.1672], ["O", 0.5651, 0.4602, 0.7047], ["O", 0.2743, 0.3394, 0.414], ["O", 0.3796, 0.7448, 0.231], ["O", 0.216, 0.02, 0.9645], ["O", 0.8507, 0.669, 0.8332], ["Ga", 0.1618, 0.9701, 0.1066], ["O", 0.9336, 0.2915, 0.9215], ["Be", 0.6305, 0.9986, 0.1757], ["Be", 0.6751, 0.3966, 0.7319], ["O", 0.4529, 0.5662, 0.1019], ["O", 0.5016, 0.057, 0.4801], ["Be", 0.0756, 0.3495, 0.9354], ["Be", 0.0006, 0.8195, 0.4314], ["Be", 0.5201, 0.5403, 0.9737], ["O", 0.7715, 0.1931, 0.4784], ["Be", 0.9931, 0.9551, 0.554], ["Be", 0.6435, 0.2004, 0.0261], ["Be", 0.5782, 0.748, 0.8595], ["Ga", 0.0629, 0.195, 0.2319], ["Ga", 0.4986, 0.336, 0.6137], ["O", 0.9874, 0.0725, 0.6126], ["O", 0.4669, 0.4137, 0.2448], ["O", 0.0538, 0.2239, 0.3929], ["Be", 0.3878, 0.8572, 0.5961], ["O", 0.8832, 0.8772, 0.7861], ["Be", 0.4944, 0.2987, 0.9611], ["O", 0.4148, 0.1997, 0.6539], ["O", 0.5413, 0.3213, 0.46], ["O", 0.5941, 0.2249, 0.8991], ["Be", 0.733, 0.5541, 0.1016], ["Be", 0.0379, 0.6157, 0.5515], ["O", 0.7906, 0.433, 0.789], ["Be", 0.5907, 0.7925, 0.6408], ["Be", 0.4692, 0.0782, 0.6149], ["O", 0.5587, 0.0863, 0.0899], ["O", 0.6915, 0.302, 0.2882], ["O", 0.6883, 0.7983, 0.9249], ["O", 0.0728, 0.4529, 0.026], ["O", 0.7747, 0.2127, 0.0648], ["O", 0.0711, 0.418, 0.8009], ["O", 0.7205, 0.7631, 0.6279], ["Ga", 0.9269, 0.3562, 0.7643], ["Be", 0.8063, 0.7938, 0.857], ["O", 0.436, 0.1733, 0.2714], ["Be", 0.681, 0.324, 0.4202], ["O", 0.2357, 0.8167, 0.8149], ["O", 0.5096, 0.834, 0.5397], ["Be", 0.1878, 0.7647, 0.6991], ["Be", 0.4975, 0.9514, 0.7661], ["O", 0.6616, 0.5042, 0.207], ["O", 0.1993, 0.1043, 0.7592], ["Be", 0.8756, 0.3165, 0.0488], ["Ga", 0.8895, 0.681, 0.2594], ["Ga", 0.9376, 0.1893, 0.5008], ["Ga", 0.2815, 0.9741, 0.8117], ["Be", 0.9021, 0.0059, 0.8117], ["O", 0.9078, 0.2929, 0.6241], ["O", 0.3218, 0.6105, 0.4163], ["Be", 0.4248, 0.669, 0.3408], ["Be", 0.7755, 0.8569, 0.5441], ["O", 0.777, 0.6866, 0.1394], ["O", 0.081, 0.9349, 0.4603], ["Be", 0.1889, 0.2147, 0.4441], ["Be", 0.9777, 0.515, 0.0876], ["Be", 0.1074, 0.1238, 0.6556], ["O", 0.3607, 0.4333, 0.6335], ["O", 0.5795, 0.0406, 0.6996], ["O", 0.9264, 0.8276, 0.3112], ["O", 0.1819, 0.2078, 0.5813], ["Ga", 0.402, 0.0444, 0.0247], ["O", 0.0341, 0.0364, 0.1739], ["Be", 0.7747, 0.2965, 0.5768], ["O", 0.1597, 0.2468, 0.9538], ["Ga", 0.4241, 0.4976, 0.7782], ["O", 0.547, 0.6237, 0.3284], ["Be", 0.5218, 0.0966, 0.3547], ["O", 0.1366, 0.5173, 0.5695], ["O", 0.6699, 0.2771, 0.6705], ["O", 0.2752, 0.7746, 0.5984], ["O", 0.2706, 0.8689, 0.3732], ["O", 0.067, 0.6996, 0.4431], ["Ga", 0.2732, 0.4731, 0.5032], ["O", 0.2823, 0.5824, 0.8052], ["O", 0.2797, 0.3919, 0.0952], ["Be", 0.5279, 0.542, 0.22], ["O", 0.8494, 0.4747, 0.0504], ["Be", 0.1335, 0.123, 0.9017], ["Ga", 0.3462, 0.7189, 0.8785], ["O", 0.8053, 0.1037, 0.8262], ["O", 0.457, 0.4224, 0.9195], ["Be", 0.395, 0.4406, 0.1308], ["Ga", 0.8008, 0.2095, 0.2261], ["O", 0.657, 0.5526, 0.9867], ["O", 0.4907, 0.6379, 0.8714], ["Ga", 0.6614, 0.1504, 0.7781]]}, "run_times": ["r²SCAN and HSE06 on the channel's crystal in our DFT code (4 atoms): 11 s on 16 vCPUs (Intel Xeon).", "melt, quench and vibrations of the glass with PET-MAD, 6 runs (142 atoms): 1,276 to 2,958 s each on 4 vCPUs (AMD EPYC, Intel Xeon).", "r²SCAN relaxation of the glass in our DFT code, 6 runs (142 atoms): 144 to 453 s each on 16 vCPUs (AMD EPYC).", "levels of the glass in our DFT code, once with HSE06 and twice with dielectric-dependent PBE0, 6 runs (142 atoms): 230 to 778 s each on 16 vCPUs (AMD EPYC, Intel Xeon).", "melt and quench of the insulator on the channel with PET-MAD, 10 runs (321 atoms): 664 to 4,198 s each on 16 vCPUs (AMD EPYC, Intel Xeon).", "r²SCAN relaxation of the stack in our DFT code, 10 runs (411 atoms): 294 to 459 s each on 16 vCPUs (AMD EPYC, Intel Xeon)."]}